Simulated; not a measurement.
{"formula": "La5SbSe4", "space_group": "I4/mmm", "property": "Bader charges", "method": {"name": "r²SCAN+rVV10, with Bader's analysis of the density", "program": "our DFT code", "known_error": "In our tests on over 100 crystals, our DFT code's and VASP's mean charges of an element differed by 0.01 e in the median, and by about 0.3 e at most, in perchlorates, where our DFT code's match a calculation with all the electrons."}, "notes": ["Sites are numbered by element in the order of the structure's list, and are given only where an element's atoms differ by 0.05 e or more.", "A Bader charge is not an oxidation state: in a salt it's usually smaller, and in an alloy it also counts how the atoms share the space.", "Our own script averages the atoms' charges, and gives any maximum of the density on a bond between two like atoms of a non-metal or metalloid to those atoms.", "Electrons between the atoms, as in an electride, count as an atom's unless the density has a maximum there.", "The values leave out spin–orbit coupling."], "values": {"mean_charges_e": {"La": 1.55, "Sb": -1.65, "Se": -1.52}, "charges_of_unlike_sites_e": {"La1": 1.51, "La2": 1.55, "La3": 1.57, "Se1": -1.49, "Se2": -1.55}, "mean_basin_volumes_Å3": {"La": 23.8, "Sb": 40.2, "Se": 33.9}}, "structure": {"cell": {"a": 4.375, "c": 30.834}, "sites": [["La", "2a", 0, 0, 0], ["La", "4e", 0, 0, 0.201], ["La", "4e", 0, 0, 0.3967], ["Sb", "2b", 0, 0, 0.5], ["Se", "4e", 0, 0, 0.1014], ["Se", "4e", 0, 0, 0.2989]], "relaxed_in": "r²SCAN+rVV10", "starting_structure": "a guess, made by putting other elements into a known structure and scaling its cell"}, "ground_state": {"method": "r²SCAN+rVV10", "program": "our DFT code", "energy_above_hull_meV_per_atom": 21, "magnetic_order": "none"}, "notes_on_the_results": {"notes": ["The remaining notes are on the crystal's structure and ground state.", "Another structure of this formula, one from Alexandria in space group Immm, lies 9 meV per atom below the crystal."]}, "run_times": {"this_property": ["Our DFT code, r²SCAN+rVV10 single point with Bader charges (10 atoms, 288 k-points): 38 s on 4 vCPUs (AMD EPYC)."]}}